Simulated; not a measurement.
{"formula": "Ni10ZnP3", "space_group": "P-3m1", "property": "electric field gradients and quadrupole couplings", "method": {"name": "r²SCAN", "program": "our DFT code", "known_error": "In our tests on 74 crystals, 83 quadrupole couplings of various elements lay typically 10% from the measured ones, and within 25% four times in five, though small ones can be far off."}, "notes": ["The gradients are for atoms at rest. Vzz is the tensor's principal value of largest size. A coupling is the size of eQVzz/h, for the isotope's tabulated quadrupole moment Q (Stone, IAEA, INDC(NDS)-0833, 2021). A site's number counts its element's sites in the structure's order."], "caution": "Some of these results are doubtful; see the notes after them.", "values": {"sites": {"Ni1": {"Vzz_1e21_V_per_m2": -3.75, "asymmetry": 0.0, "isotope": "61Ni", "quadrupole_coupling_size_MHz": 14.7, "highest_NQR_line_MHz": 7.35}, "Ni2": {"Vzz_1e21_V_per_m2": -1.66, "asymmetry": 0.0, "isotope": "61Ni", "quadrupole_coupling_size_MHz": 6.5, "highest_NQR_line_MHz": 3.25}, "Ni3": {"Vzz_1e21_V_per_m2": 0.75, "asymmetry": 0.0, "isotope": "61Ni", "quadrupole_coupling_size_MHz": 2.93, "highest_NQR_line_MHz": 1.46}, "Ni4": {"Vzz_1e21_V_per_m2": 5.24, "asymmetry": 0.34, "isotope": "61Ni", "quadrupole_coupling_size_MHz": 20.5, "highest_NQR_line_MHz": 10.5}, "Ni5": {"Vzz_1e21_V_per_m2": -1.54, "asymmetry": 0.75, "isotope": "61Ni", "quadrupole_coupling_size_MHz": 6.04, "highest_NQR_line_MHz": 3.29}, "Ni6": {"Vzz_1e21_V_per_m2": 2.22, "asymmetry": 0.71, "isotope": "61Ni", "quadrupole_coupling_size_MHz": 8.69, "highest_NQR_line_MHz": 4.69}, "Ni7": {"Vzz_1e21_V_per_m2": 2.73, "asymmetry": 0.23, "isotope": "61Ni", "quadrupole_coupling_size_MHz": 10.7, "highest_NQR_line_MHz": 5.39}, "Zn1": {"Vzz_1e21_V_per_m2": 4.29, "asymmetry": 0.0, "Vzz_axis": "along c", "isotope": "67Zn", "quadrupole_coupling_size_MHz": 12.6, "highest_NQR_line_MHz": 3.79}, "Zn2": {"Vzz_1e21_V_per_m2": -3.48, "asymmetry": 0.0, "Vzz_axis": "along c (towards a neighbouring Ni)", "isotope": "67Zn", "quadrupole_coupling_size_MHz": 10.3, "highest_NQR_line_MHz": 3.08}, "P1": {"Vzz_1e21_V_per_m2": 2.81, "asymmetry": 0.66}, "P2": {"Vzz_1e21_V_per_m2": 1.48, "asymmetry": 0.16}}}, "structure": {"cell": {"a": 7.577, "c": 9.266}, "sites": [["Ni", "2c", 0, 0, 0.1211], ["Ni", "2d", "1/3", "2/3", 0.1138], ["Ni", "2d", "1/3", "2/3", 0.598], ["Ni", "6g", 0.3412, 0, 0], ["Ni", "6i", 0.1397, 0.8603, 0.7043], ["Ni", "6i", 0.1822, 0.8178, 0.434], ["Ni", "6i", 0.4915, 0.5085, 0.2593], ["Zn", "1b", 0, 0, 0.5], ["Zn", "2d", "1/3", "2/3", 0.8605], ["P", "3f", 0.5, 0, 0.5], ["P", "6i", 0.165, 0.835, 0.1909]], "relaxed_in": "r²SCAN", "starting_structure": "a measured one from the Crystallography Open Database"}, "ground_state": {"method": "r²SCAN", "program": "our DFT code", "energy_above_hull_meV_per_atom": 0, "magnetic_order": "none"}, "notes_on_the_results": {"notes": ["The gradient at Ni1, Ni2, Ni3, Ni4, Ni5, Ni6 and Ni7 is less sure than the known error says. In our repeats of gradients over 0.3 × 10²¹ V/m² that passed our other checks, our DFT code's and VASP's sizes differed by over a quarter at 17 of 48 sites of Ni and 12 of 44 of Ir, against 4% of all others.", "At Ni1, Ni2, Ni3, Ni4, Ni5, Ni6, Ni7, P1 and P2, a coarser mesh of k-points may change the gradient by up to a quarter, or by 0.04 × 10²¹ V/m² where it is small."]}, "run_times": {"this_property": ["Our DFT code, r²SCAN single point with electric field gradients, 2 runs (42 atoms): 64 s (144 k-points) and 85 s (288 k-points) on 16 vCPUs (AMD EPYC)."]}}